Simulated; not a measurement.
{"formula": "CsAuBr3", "space_group": "I4/mmm", "property": "electric field gradients and quadrupole couplings", "method": {"name": "r²SCAN+rVV10", "program": "dft", "known_error": "These runs use's own PAW data, which differ from the ground state's."}, "notes": ["The gradients are for atoms at rest. Vzz is the tensor's principal value of largest size. A coupling is the size of eQVzz/h, for the isotope's tabulated quadrupole moment Q (Stone, IAEA, INDC(NDS)-0833, 2021). A site's number counts its element's sites in the structure's order.", "Spin–orbit coupling is left out, which can move the gradients at and beside Au. In our tests it moved some heavy elements' by next to nothing, and Bi's in Bi₂Se₃ by over half."], "caution": "The crystal's structure or ground state is in some doubt; see the notes after the results.", "structure": {"cell": {"a": 7.677, "c": 11.26}, "sites": [["Cs", "4d", 0, 0.5, 0.25], ["Au", "2a", 0, 0, 0], ["Au", "2b", 0, 0, 0.5], ["Br", "4e", 0, 0, 0.2174], ["Br", "8h", 0.2704, 0.2704, 0]], "relaxed_in": "r²SCAN+rVV10", "starting_structure": "a calculated one from the Materials Project"}, "values": {"sites": {"Cs": {"Vzz_1e21_V_per_m2": 0.37, "asymmetry": 0.0, "isotope": "133Cs", "quadrupole_coupling_size_MHz": 0.03, "highest_NQR_line_MHz": 0.007}, "Au1": {"Vzz_1e21_V_per_m2": -29.9, "asymmetry": 0.0, "Vzz_axis": "along c (towards a neighbouring Br)", "isotope": "197Au", "quadrupole_coupling_size_MHz": 395, "highest_NQR_line_MHz": 198}, "Au2": {"Vzz_1e21_V_per_m2": 4.52, "asymmetry": 0.0, "Vzz_axis": "along c", "isotope": "197Au", "quadrupole_coupling_size_MHz": 59.8, "highest_NQR_line_MHz": 29.9}, "Br1": {"Vzz_1e21_V_per_m2": 40.8, "asymmetry": 0.0, "isotope": "79Br", "quadrupole_coupling_size_MHz": 305, "highest_NQR_line_MHz": 152}, "Br2": {"Vzz_1e21_V_per_m2": 55.8, "asymmetry": 0.06, "isotope": "79Br", "quadrupole_coupling_size_MHz": 417, "highest_NQR_line_MHz": 209}}}, "ground_state": {"method": "r²SCAN+rVV10", "program": "dft", "energy_above_hull_meV_per_atom": 0, "magnetic_order": "none"}, "notes_on_the_results": {"notes": ["By Löwdin's projections in the DFT code, Au1's d orbitals hold 9.62 electrons, and dxy + dx²−y² − (dxz + dyz)/2 − dz² is +0.19, with z along the axis of Vzz; Au2's d orbitals hold 9.45 electrons, and dxy + dx²−y² − (dxz + dyz)/2 − dz² is −0.40, with z along the axis of Vzz. These counts move charge from anions to cations, so they compare only between sites with like neighbours, and to about 0.03 electron. A positive imbalance makes Vzz more positive, but uneven p orbitals, which aren't counted, often outweigh it.", "The gradient at Au1 and Au2 is less sure than the known error says. Those of linear gold(I) were 11 to 38% too small, and those of square-planar gold(III) up to 1.9 mm/s off, most of all where the measured one is near zero.", "The remaining notes are on the crystal's structure and ground state.", "In r²SCAN+rVV10, a gap as narrow as this crystal's is often half the real one, or less."]}, "run_times": {"this_property": ["r²SCAN+rVV10 single point with electric field gradients (10 atoms, 5×5×5 k-mesh): 13 s on 4 vCPUs (Intel Xeon).", "r²SCAN+rVV10 single point (10 atoms, 5×5×5 k-mesh): 25 s on 4 vCPUs (AMD EPYC).", "Together these used 2.5 vCPU-minutes."]}}